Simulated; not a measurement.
{"series": "CH2C(O)CHCCH* → CH2C(O)CHCC* + H*, on the clean faces of conductors", "what_changes": "the face", "about": "These values are gathered from the members' own records, and the series may have further members that aren't given here. A pair of members is compared in the methods that have both. The methods disagree on it if two put it in opposite orders, each by more than any stated margin, and it's otherwise too close to tell if one is within that margin. Signs are counted likewise. A percentage is null where the mean size is within the margin. Agreement between methods doesn't show that they're right.", "quantities": [{"quantity": "the reaction's energy, in eV", "methods_and_checks": ["Plane-wave PAW DFT. rev-vdW-DF2 made the structures and vibrations, from starts that learned potentials proposed, and r²SCAN+rVV10, optB88-vdW and RPBE are single points on those structures. optB88-vdW is close kin to rev-vdW-DF2, so their agreement shows little, and RPBE has no dispersion, so it binds large fragments too weakly. A star marks what is adsorbed. Each fragment is alone in its cell on a clean face, where a film that grows is crowded and rough. Energies are electronic, with no zero-point energy unless they say so. Against 9 binding energies of H, O and small molecules on Ru, Rh and Ir, derived from measurements, the mean absolute error was 0.33 eV (29% of the mean size) in rev-vdW-DF2, 0.49 (43%) in r²SCAN+rVV10, 0.33 (29%) in optB88-vdW and 0.29 (25%) in RPBE. In rev-vdW-DF2, all of them were too strong. RPBE's error is mostly that of NH₃ and two alkanes, which it binds too weakly or not at all. In rev-vdW-DF2, 7 differences between them of over 0.2 eV (0.61 on average) were 25% off, and 100% had the right sign. So rev-vdW-DF2 missed our pass mark (0.2 eV and 25%, with differences under 50% off and 85% right in sign). Trends between faces are barely tested. No measured case had a halogen, a precursor or a large ligand, or was on Mo or a compound."], "members": [{"member": "NiAl(100)", "rev-vdW-DF2": 0.36, "r²SCAN+rVV10": 0.33, "optB88-vdW": 0.32, "RPBE": 0.48}, {"member": "RuAl(110)", "rev-vdW-DF2": -0.17, "r²SCAN+rVV10": -0.34, "optB88-vdW": -0.11, "RPBE": -0.1}, {"member": "ScSi(010)", "rev-vdW-DF2": 0.26, "r²SCAN+rVV10": 0.2, "optB88-vdW": 0.14, "RPBE": 0.19}], "agreement": {"margin": 0.05, "all methods but RPBE": {"on_each_member's_sign": {"agree": 3, "disagree": 0}, "on_each_pair's_order": {"agree": 3, "disagree": 0}}, "all methods": {"on_each_member's_sign": {"agree": 3, "disagree": 0}, "on_each_pair's_order": {"agree": 3, "disagree": 0}}, "r²SCAN+rVV10 against rev-vdW-DF2": {"on_each_member's_sign": {"agree": 3, "disagree": 0}, "on_each_pair's_order": {"agree": 3, "disagree": 0}, "mean_difference": -0.0867, "mean_absolute_difference_as_percent_of_the_mean_size": 32.9, "mean_absolute_difference_in_changes_between_members_as_percent_of_their_mean_size": 26.4}, "optB88-vdW against rev-vdW-DF2": {"on_each_member's_sign": {"agree": 3, "disagree": 0}, "on_each_pair's_order": {"agree": 3, "disagree": 0}, "mean_difference": -0.0333, "mean_absolute_difference_as_percent_of_the_mean_size": 27.8, "mean_absolute_difference_in_changes_between_members_as_percent_of_their_mean_size": 34.0}, "RPBE against rev-vdW-DF2": {"on_each_member's_sign": {"agree": 3, "disagree": 0}, "on_each_pair's_order": {"agree": 3, "disagree": 0}, "mean_difference": 0.04, "mean_absolute_difference_as_percent_of_the_mean_size": 32.9, "mean_absolute_difference_in_changes_between_members_as_percent_of_their_mean_size": 35.8}}}, {"quantity": "the barrier, as the rise from the reactants to the highest of them, the top and the products, in eV", "methods_and_checks": ["Plane-wave PAW DFT. rev-vdW-DF2 made the structures and vibrations, from starts that learned potentials proposed, and r²SCAN+rVV10, optB88-vdW and RPBE are single points on those structures. optB88-vdW is close kin to rev-vdW-DF2, so their agreement shows little, and RPBE has no dispersion, so it binds large fragments too weakly. A star marks what is adsorbed. Each fragment is alone in its cell on a clean face, where a film that grows is crowded and rough. Energies are electronic, with no zero-point energy unless they say so. Against 15 barriers of small molecules on Ru, Rh, Ir and NiAl, derived from measurements (three are those of functionals that match molecular beams, one of them RPBE), the mean absolute error was 0.41 eV (46% of the mean size) in rev-vdW-DF2, 0.50 (55%) in r²SCAN+rVV10, 0.35 (39%) in optB88-vdW and 0.16 (18%) in RPBE. On average rev-vdW-DF2 put the 7 from the gas 0.56 eV (77%) too low, the 5 splittings on the surface 0.29 eV (31%) too low and the 3 recombinations 0.28 eV (22%) too high. In rev-vdW-DF2, 29 differences between them of over 0.2 eV (0.87 on average) were 58% off, and 86% had the right sign. So rev-vdW-DF2 missed our pass mark (0.2 eV and 25%, with differences under 50% off and 85% right in sign). RPBE met it. Trends between faces are barely tested. No measured case had a halogen, a precursor or a large ligand, or was on Mo or a silicide."], "members": [{"member": "NiAl(100)", "rev-vdW-DF2": 1.32, "r²SCAN+rVV10": 1.32, "optB88-vdW": 1.29, "RPBE": 1.36}, {"member": "RuAl(110)", "rev-vdW-DF2": 0.51, "r²SCAN+rVV10": 0.44, "optB88-vdW": 0.59, "RPBE": 0.59}, {"member": "ScSi(010)", "rev-vdW-DF2": 1.1, "r²SCAN+rVV10": 1.13, "optB88-vdW": 1.01, "RPBE": 1.09}], "agreement": {"margin": 0.05, "all methods but RPBE": {"on_each_member's_sign": {"agree": 3, "disagree": 0}, "on_each_pair's_order": {"agree": 3, "disagree": 0}}, "all methods": {"on_each_member's_sign": {"agree": 3, "disagree": 0}, "on_each_pair's_order": {"agree": 3, "disagree": 0}}, "r²SCAN+rVV10 against rev-vdW-DF2": {"on_each_member's_sign": {"agree": 3, "disagree": 0}, "on_each_pair's_order": {"agree": 3, "disagree": 0}, "mean_difference": -0.0133, "mean_absolute_difference_as_percent_of_the_mean_size": 3.4, "mean_absolute_difference_in_changes_between_members_as_percent_of_their_mean_size": 12.3}, "optB88-vdW against rev-vdW-DF2": {"on_each_member's_sign": {"agree": 3, "disagree": 0}, "on_each_pair's_order": {"agree": 3, "disagree": 0}, "mean_difference": -0.0133, "mean_absolute_difference_as_percent_of_the_mean_size": 6.8, "mean_absolute_difference_in_changes_between_members_as_percent_of_their_mean_size": 21.0}, "RPBE against rev-vdW-DF2": {"on_each_member's_sign": {"agree": 3, "disagree": 0}, "on_each_pair's_order": {"agree": 3, "disagree": 0}, "mean_difference": 0.0367, "mean_absolute_difference_as_percent_of_the_mean_size": 4.4, "mean_absolute_difference_in_changes_between_members_as_percent_of_their_mean_size": 11.1}}}]}